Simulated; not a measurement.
{"formula": "TiCoPt2", "space_group": "P4/mmm", "property": "altermagnetism and spin splitting", "method": {"name": "r²SCAN", "program": "dft", "known_error": "Its classing of a given order agreed with a second analysis for all 137 antiferromagnets in our tests, so it is as sure as the calculated order and structure."}, "notes": ["In the calculated order, spins are opposed in all of the Co–Co pairs at 3.78 Å and in none at 3.85 Å. The real crystal's pattern can be another.", "The values leave out spin–orbit coupling.", "The remaining notes are on the crystal's structure and ground state.", "r²SCAN can give a metal moments that are too large, or that the real one lacks, and can choose the wrong order."], "structure": {"cell": {"a": 3.852, "c": 3.782}, "sites": [["Ti", "1a", 0, 0, 0], ["Co", "1c", 0.5, 0.5, 0], ["Pt", "2e", 0, 0.5, 0.5]], "relaxed_in": "r²SCAN", "starting_structure": "a calculated one from the Alexandria database"}, "values": {"is_altermagnet": false, "largest_spin_moment_within_a_sphere_μB": 1.75}, "ground_state": {"method": "r²SCAN", "program": "dft", "energy_above_hull_meV_per_atom": 0, "magnetic_order": "antiferromagnetic"}, "notes_on_the_results": {"notes": ["It isn't an altermagnet, since a translation takes one spin's atoms to the other's, which makes the two spins' bands the same at every k-point. None of the orders that were searched is one."]}}